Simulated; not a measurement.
{"formula": "BaTcO4I", "space_group": "C2/m", "property": "refractive index and optical absorption", "method": {"name": "r²SCAN+rVV10 by independent particles, moved to HSE06's gap, without excitons, local fields, phonons or spin–orbit coupling", "program": "dft", "known_error": "In our tests on 54 crystals with direct gaps over 1.2 eV, it missed the refractive index measured below the gap by 3% on average, while Abbe numbers were about a quarter too high, and absorption near the edge was often only half the measured."}, "notes": ["If p, d or f levels of I form a band edge, spin–orbit coupling mixes them, which can brighten a weak or forbidden transition, though not one that parity forbids, and can shrink the spread between polarisations.", "The onsets share the error of HSE06's gap. We have no test on such crystals, and in our tests on other compounds of early transition metals HSE06 was usually wider than the measured gap, mostly an edge of absorption, by 0.4 to 1.0 eV.", "Coordinates of k are in the reciprocal axes of the conventional cell."], "caution": "Some of these results are doubtful; see the notes after them.", "structure": {"cell": {"a": 11.544, "b": 7.834, "c": 7.532, "beta": 99.54}, "sites": [["Ba", "4i", 0.2359, 0, 0.1669], ["Tc", "4i", 0.3788, 0, 0.7563], ["O", "4i", 0.3173, 0, 0.5336], ["O", "4i", 0.4722, 0, 0.227], ["O", "8j", 0.1618, 0.3241, 0.1313], ["I", "4i", 0.0559, 0, 0.7535]], "relaxed_in": "r²SCAN+rVV10", "starting_structure": "a calculated one from the Alexandria database"}, "values": {"refractive_index_at_long_wavelengths": 2.11, "electronic_permittivity": 4.43, "refractive_index_at_589_nm": 2.42, "refractive_index_at_589_nm_by_polarisation": {"at 18° from c": 2.09, "at 28° from a": 2.42, "along b": 2.73}, "birefringence_at_long_wavelengths": 0.084, "birefringence_at_589_nm": 0.632, "abbe_number": null, "onset_of_direct_absorption_at_1_per_μm_eV": 1.31, "onset_above_band_gap_eV": 0.13, "onset_of_direct_absorption_at_10_per_μm_eV": 2.07, "direct_absorption_at_589_nm_per_μm": 13, "efficiency_of_an_ideal_solar_cell_0.5_μm_thick_by_direct_absorption_percent": 26.9}, "ground_state": {"method": "r²SCAN+rVV10", "program": "dft", "energy_above_hull_meV_per_atom": 40, "magnetic_order": "none"}, "notes_on_the_results": {"notes": ["Every transition is moved up by 0.54 eV, which makes the least direct gap 1.30 eV, as in HSE06. The band gap in HSE06 is 1.18 eV, and without phonons nothing is absorbed between the two.", "The transition across r²SCAN+rVV10's least direct gap, at a point near k = (0, 0.72, 0), is forbidden or nearly so: its Kane energy 2|p|²/m is under 0.01 eV. No transition at that point up to 3.0 eV higher has a mean Kane energy of 1 eV.", "Some polarisation reaches 1 per μm at 1.30 eV, and at 1.40 eV all of them do, a spread of 0.09 eV. The first polarisation lies at 26° from c and the last along b, 90° apart.", "Up to 8 eV, the mean ε₂, smoothed by 0.1 eV, has 6 peaks, of which the lowest in energy and the most prominent are 0.99 at 1.5 eV, 2.2 at 2.2 eV, 6.9 at 5.0 eV and 3.7 at 5.6 eV.", "Light of 589 nm lies above the direct gap, so the index there is the real part of a complex one, which we haven't tested and which can change fast with the wavelength. The mean index doesn't rise from 656 nm to 486, where it is 2.26 and 1.89, so it has no Abbe number.", "Sunlight (AM1.5G) offers 41.1 mA/cm² above the band gap of 1.18 eV, of which a film 500 nm thick on a mirror, with no reflection at its front, absorbs 33.3 by direct transitions. With only the radiative loss of a perfect absorber with that gap, a film's efficiency would be 26.9%.", "Spin–orbit coupling, which is left out, narrows the least direct gap by 0.08 eV, and may move the onsets by as much.", "The remaining notes are on the crystal's structure and ground state.", "At its size, the gap in r²SCAN+rVV10 is typically 20 to 40% too narrow, by our tests, and can be under half the real one."]}, "run_times": {"this_property": ["HSE06 single point with band energies (14 atoms, 48 k-points, bands at 4 k-points): 38 s on 16 vCPUs (Intel Xeon).", "r²SCAN+rVV10 single point with independent-particle optics (14 atoms, 100 k-points, 148 bands, k·p interpolation between the k-points): 40 s on 16 vCPUs (Intel Xeon).", "r²SCAN+rVV10 single point with independent-particle optics (14 atoms, 100 k-points, 1 k-point for the optics, 41 empty bands): 30 s on 16 vCPUs (Intel Xeon).", "Together these used 29 vCPU-minutes."]}}